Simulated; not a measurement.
{"formula": "BeInF5", "space_group": "C2/c", "property": "spin–orbit splittings at the band edges", "method": {"name": "r²SCAN with spin–orbit coupling", "program": "dft", "known_error": "In our tests on 11 semiconductors with no atom heavier than tellurium, r²SCAN's split-off energies were typically 5% under the measured ones (in Carrier and Wei, arXiv:cond-mat/0403409), while its gaps are usually too narrow, and its spin splittings have had only one test against measurement (Sakano et al., arXiv:1205.3005)."}, "notes": ["The bands, and so the gap, were made self-consistent with spin–orbit coupling, with no atom moved.", "The crystal has an inversion, which with time reversal keeps every level twofold, so no band's spins are split.", "The remaining notes are on the crystal's structure and ground state.", "The gap of a halide in r²SCAN is typically 25 to 35% too narrow, by our tests."], "values": {"r²SCAN_gap_without_the_coupling_eV": 6.15, "r²SCAN_gap_with_the_coupling_eV": 6.15, "valence_top_at": "Γ", "conduction_bottom_at": "Γ", "valence_spin_splitting_meV": 0, "valence_spin_splitting_coefficient_α_eV_Å": 0, "conduction_spin_splitting_meV": 0, "conduction_spin_splitting_coefficient_α_eV_Å": 0}, "structure": {"cell": {"a": 7.79, "b": 7.226, "c": 7.664, "beta": 118.93}, "sites": [["Be", "4e", 0, 0.1451, 0.25], ["In", "4c", 0.25, 0.25, 0], ["F", "4e", 0, 0.6599, 0.25], ["F", "8f", 0.106, 0.2678, 0.1668], ["F", "8f", 0.1519, 0.0205, 0.4209]], "relaxed_in": "r²SCAN", "starting_structure": "a calculated one from the Alexandria database"}, "ground_state": {"method": "r²SCAN", "program": "dft", "energy_above_hull_meV_per_atom": 12, "magnetic_order": "none"}, "notes_on_the_results": {"notes": ["Without the coupling, neither edge is a threefold level that lies clear of the other bands, so no split-off energy is given."]}, "run_times": {"this_property": ["r²SCAN+SOC single point with band energies (14 atoms, 63 k-points, with a search for the band edges over many further k-points): 6 s on 16 vCPUs (AMD EPYC)."]}}